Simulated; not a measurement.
{"formula": "YSc2Ag2", "space_group": "Cmcm", "property": "relaxed structure and formation energy", "method": {"name": "r²SCAN", "program": "dft", "known_error": "On alloys and other crystals with few anions or none in our tests, it missed measured formation enthalpies by 0.05 eV per atom and volumes by 1.5% on average. Its competing phases and elements may have used any of our builds. Put on one zero, their energies agreed within 0.13 meV per atom in nine of ten, but about one magnetic run in fifty ended in another state."}, "notes": ["A learned potential took the relaxation's first steps, and DFT finished it. No distortion of lower symmetry was looked for, except any that an order of spins or orbitals brings, so the crystal may be unstable against one.", "The hull is built from a list of measured and predicted phases of these elements, in the same method. Most of those were relaxed by a learned potential and then loosely by DFT, which in a few left the potential's cell as it was.", "In our tests the cohesive energies of 22 transition metals missed by 0.4 eV per atom on average, and a compound carries its elements' errors in proportion.", "The states at the Fermi level are averaged over about 0.1 eV.", "A label such as Sc1 counts that element's sites, in the structure's order.", "The formation energy is relative to hcp Y (ferromagnetic in r²SCAN, unlike the real metal; the moments lower that metal by about 40 meV per Y atom), hcp Sc (ferromagnetic in r²SCAN, unlike the real metal; the moments lower that metal by about 40 meV per Sc atom) and fcc Ag.", "Our list of phases has no other structure of this formula, so none was compared."], "structure": {"cell": {"a": 3.481, "b": 25.688, "c": 5.036}, "sites": [["Y", "4c", 0, 0.1448, 0.25], ["Sc", "4c", 0, 0.7659, 0.25], ["Sc", "4c", 0, 0.9529, 0.25], ["Ag", "4c", 0, 0.3581, 0.25], ["Ag", "4c", 0, 0.5427, 0.25]], "relaxed_in": "r²SCAN", "before_relaxation": {"source": "a calculated one from the Alexandria database", "space_group": "Cmcm", "cell": {"a": 3.481, "b": 25.813, "c": 5.059}, "sites": [["Y", "4c", 0, 0.1459, 0.25], ["Sc", "4c", 0, 0.7644, 0.25], ["Sc", "4c", 0, 0.9525, 0.25], ["Ag", "4c", 0, 0.3569, 0.25], ["Ag", "4c", 0, 0.5429, 0.25]]}}, "values": {"formation_energy_eV_per_atom": -0.199, "energy_above_hull_meV_per_atom": 47, "cohesive_energy_eV_per_atom": 3.78, "band_gap_eV": 0.0, "states_at_fermi_level_per_eV_per_atom": 1.02, "unenhanced_sommerfeld_coefficient_mJ_per_K2_per_mol_of_atoms": 2.4, "density_g_per_cm3": 5.82, "volume_Å3_per_atom": 22.51, "magnetic_order": "none", "dimensions_of_bonding": 3, "is_polar": false, "nearest_neighbours_Å": {"Sc–Ag": 2.89, "Y–Ag": 3.06}, "neighbours": {"Y": "6 Ag (4 at 3.06 and 2 at 3.15 Å), 6 Sc (2 at 3.41 and 4 at 3.56 Å) and 2 Y at 3.48 Å", "Sc1": "2 Ag at 2.94 Å, 6 Sc (4 at 3.17 and 2 at 3.48 Å) and 4 Y (2 at 3.41 and 2 at 3.56 Å)", "Sc2": "8 Ag (2 at 2.89, 2 at 2.99 and 4 at 3.06 Å), 4 Sc (2 at 3.48 and 2 at 3.49 Å) and 2 Y at 3.56 Å", "Ag1": "4 Sc (2 at 2.94 and 2 at 2.99 Å), 4 Y at 3.06 Å and 4 Ag (2 at 3.48 and 2 at 3.58 Å)", "Ag2": "6 Sc (2 at 2.89 and 4 at 3.06 Å), 2 Y at 3.15 Å and 6 Ag (2 at 3.34, 2 at 3.48 and 2 at 3.58 Å)"}, "lowest_mixture_of_other_formulas": [{"formula": "Sc2Ag", "space_group": "Fd-3m", "share_of_atoms": 0.6, "formation_energy_eV_per_atom": -0.195, "structure_is_from": "Alexandria"}, {"formula": "YAg", "space_group": "Pm-3m", "share_of_atoms": 0.4, "formation_energy_eV_per_atom": -0.323, "structure_is_from": "the Materials Project"}], "energy_above_that_mixture_meV_per_atom": 47}, "notes_on_the_results": {"notes": ["No lower state came from starting with parallel or opposed spins."]}, "run_times": {"relaxation_and_ground_state": ["The learned potential PET-MAD, first guess at the structure, which DFT may not use (10 atoms): 10 s on 4 vCPUs (AMD EPYC).", "r²SCAN single point, 13 runs (10 atoms): from 16 s (160 k-points, light settings) to 43 s (160 k-points, spin-polarised, light settings) on 4 vCPUs (AMD EPYC), summing to 6.3 min.", "r²SCAN single point, 5 runs (20 atoms, spin-polarised, light settings): from 20 s (80 k-points) to 59 s (100 k-points) on 16 vCPUs (AMD EPYC), summing to 2.6 min.", "r²SCAN relaxation (10 atoms, 288 k-points, 5 steps): 14 s on 16 vCPUs (AMD EPYC).", "r²SCAN single point with band energies (10 atoms, 336 k-points, bands at 227 k-points): 13 s on 16 vCPUs (AMD EPYC).", "Together these used 75 vCPU-minutes."]}}